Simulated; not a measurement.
{"material": "amorphous Ge₁₀Sb₈Te₈₂", "family": "infrared chalcogenide glasses", "design": {"base": "Te", "second": "Ge", "second_percent": 10, "third": "Sb", "third_percent": 8, "fourth": null, "fourth_percent": 0}, "nominal_atomic_percent": {"Ge": 10.0, "Sb": 8.0, "Te": 82.0}, "method": "One cell of this glass, which learned potentials quenched from the melt and DFT then relaxed. One cell's values scatter about the glass's. The melts were cooled under a load, which was chosen to bring six trial glasses near their measured densities. So fast a quench leaves more disorder than a real glass has, and the composition may really crystallise or unmix. VASP then calculated the cells in r²SCAN+rVV10 at one k-point, without spin. A learned potential proposes how the ions follow a strain or a field, and directions in which it slides are pinned. That can leave one cell's modulus a fifth too high. The moduli are Voigt's averages, an upper bound. Neighbours are counted within 0.4 Å of the sum of their covalent radii but not across four-membered rings, and their means are over the atoms. The mean bond length averages each kind of bond's median. The formation energy is from the elements' crystals and molecules, with no correction. The electrons' responses are plain r²SCAN's. The spectrum is of independent electrons on a finer mesh, with the empty bands raised by HSE06's shift. Tauc's line is fitted where α is 100,000 to 400,000 per cm. The index is at 1550 nm, from that spectrum alone. The index leaves out the defects' absorption, below the Tauc gap or under 0.25 eV in r²SCAN. A nearly gapless cell's index can be a fifth from the others'.", "check_against_measurements": {"summary": "Against measurements on chalcogenide films and glasses, this method's mean error, and its root-mean-square error in a change, were: density 3% low and 4% (32 cases, and 1 with no value); Young's modulus 14% low and 20% (32 cases); index 7% high and 11% (18 cases); dielectric constant κ 4% high and 24% (8 cases, and 2 with no value); Tauc gap 22% low and 29% (27 cases). Over amorphous materials of all sorts, they were 1% high and 2% for 50 bond lengths, and 1% high and 13% for 53 coordination numbers. Between like materials the Tauc gap did no better than predicting no change. There were too few cases to judge dielectric constant κ. No formation energy or thermal conductivity was compared.", "properties": {"density": {"bar": "met", "least_change_taken_as_resolved": "10%"}, "Young's modulus": {"bar": "missed, with an error in a change of 20%, against a bar of 13% and 44% for predicting no change", "least_change_taken_as_resolved": "22%"}, "refractive index": {"bar": "missed, with an error in a change of 11%, against a bar of 3.5% and 22% for predicting no change", "least_change_taken_as_resolved": "13%"}, "mean bond length": {"bar": "missed, with an error in a change of 2.7% among films, against a bar of 2% and 22% for predicting no change", "least_change_taken_as_resolved": "4%"}, "mean coordination number": {"bar": "missed, with an error in a change of 13% (15% among films), against a bar of 10% and 69% for predicting no change", "least_change_taken_as_resolved": "17%"}}, "failed": {"Tauc gap, between like materials": "an error in a change of 29%, against a bar of 9% and 24% for predicting no change"}}, "atoms_in_the_cell": {"Ge": 10, "Sb": 8, "Te": 82}, "density_g_per_cm3": 5.642, "youngs_modulus_gpa": 17.031, "mean_coordination": 2.42, "mean_bond_length_angstrom": 2.785, "formation_energy_ev_per_atom": 0.082, "refractive_index": 4.743, "tauc_gap_ev": 0.604, "bulk_modulus_gpa": 16.534, "shear_modulus_gpa": 6.411, "hse06_gap_between_levels_at_gamma_ev": 0.578, "failures": ["It gave no response to a field. Its ε∞ was very uneven or far too large, as a level in the gap can make it, and is left out."], "structure_from_the_learned_potential": {"cubic_cell_side_angstrom": 15.083, "positions_angstrom": {"Ge": [[10.884, 1.72, 7.996], [10.208, 13.433, 13.336], [6.93, 12.079, 13.475], [6.719, 8.384, 14.748], [14.446, 0.459, 9.089], [8.902, 1.841, 11.026], [0.827, 13.827, 12.256], [4.535, 11.622, 7.895], [7.106, 6.999, 9.825], [14.162, 13.907, 14.092]], "Sb": [[12.014, 6.093, 6.955], [1.73, 6.069, 3.407], [9.604, 14.219, 4.784], [7.884, 5.252, 11.652], [2.256, 4.814, 12.067], [2.855, 14.822, 7.582], [11.651, 2.839, 3.643], [11.264, 10.359, 6.798]], "Te": [[2.041, 5.196, 0.221], [11.382, 10.551, 10.021], [7.652, 1.104, 5.493], [7.543, 0.167, 1.574], [10.514, 4.673, 10.896], [13.444, 12.195, 6.776], [5.254, 11.907, 2.046], [14.966, 3.345, 12.719], [0.258, 0.425, 6.676], [13.657, 11.556, 3.935], [14.232, 6.268, 9.838], [7.907, 8.498, 1.949], [12.472, 11.963, 14.078], [13.874, 6.468, 3.288], [11.317, 4.07, 14.427], [4.022, 2.563, 12.665], [12.805, 1.054, 14.422], [14.211, 8.856, 1.745], [4.715, 5.996, 9.398], [1.798, 6.698, 6.2], [1.51, 3.132, 3.73], [4.987, 10.301, 14.167], [9.488, 14.997, 9.23], [14.23, 2.28, 2.179], [2.463, 7.903, 14.688], [11.484, 0.373, 12.049], [13.131, 13.3, 9.756], [14.22, 5.013, 14.84], [11.475, 8.876, 1.053], [10.943, 10.98, 3.883], [9.662, 4.059, 7.796], [9.281, 12.014, 11.216], [5.476, 9.309, 7.219], [1.151, 7.781, 12.233], [4.247, 2.825, 5.456], [14.565, 8.801, 8.756], [3.412, 0.009, 4.784], [3.798, 2.385, 8.204], [12.104, 7.908, 13.571], [4.896, 6.07, 3.273], [2.011, 1.745, 14.534], [4.061, 11.684, 10.479], [7.822, 12.349, 0.974], [7.706, 4.577, 14.587], [5.431, 14.41, 13.441], [10.278, 0.081, 2.135], [1.339, 0.893, 10.774], [11.841, 0.48, 5.882], [7.551, 10.682, 5.223], [5.397, 14.221, 10.515], [8.978, 7.542, 8.024], [8.913, 11.87, 7.343], [12.945, 2.562, 9.339], [4.6, 2.985, 2.182], [14.078, 9.675, 12.761], [6.658, 9.17, 11.114], [7.929, 7.012, 5.326], [13.866, 14.501, 2.996], [4.68, 5.841, 6.071], [8.838, 3.551, 5.095], [13.466, 4.139, 5.506], [1.413, 4.617, 9.241], [2.038, 11.608, 6.97], [0.683, 13.538, 1.054], [10.626, 7.017, 4.614], [10.852, 7.673, 10.371], [5.994, 13.759, 7.629], [0.504, 12.075, 10.328], [7.437, 3.216, 2.025], [8.625, 8.524, 12.982], [2.09, 9.389, 2.855], [3.868, 0.485, 1.252], [5.375, 6.1, 14.469], [5.174, 8.896, 2.838], [5.836, 13.019, 4.662], [8.081, 0.526, 13.189], [2.658, 12.757, 13.733], [14.147, 8.015, 6.028], [10.727, 4.95, 1.883], [3.473, 8.51, 9.153], [2.085, 11.821, 4.196], [6.464, 3.156, 10.389]]}}, "structure_relaxed_by_dft": {"cubic_cell_side_angstrom": 15.298, "positions_angstrom": {"Ge": [[11.021, 1.774, 7.988], [10.64, 13.842, 12.919], [7.048, 12.27, 13.804], [6.887, 8.662, 15.099], [14.691, 0.482, 9.12], [8.814, 2.04, 11.368], [0.889, 14.184, 12.47], [4.735, 11.697, 8.053], [7.332, 7.321, 10.04], [14.333, 14.334, 14.229]], "Sb": [[11.941, 6.112, 6.911], [1.482, 6.13, 3.373], [9.917, 14.151, 4.8], [7.986, 5.409, 11.791], [2.31, 5.015, 12.132], [2.905, 15.109, 7.818], [11.597, 2.922, 3.481], [11.431, 10.39, 6.836]], "Te": [[2.127, 5.317, 0.19], [11.827, 10.531, 10.215], [7.717, 0.721, 5.03], [8.049, 14.96, 1.475], [10.39, 4.284, 10.869], [13.621, 12.286, 6.865], [5.282, 12.193, 2.355], [15.061, 3.853, 12.71], [0.312, 0.393, 6.723], [13.833, 11.845, 4.072], [14.277, 6.288, 9.958], [7.9, 8.901, 2.197], [12.473, 12.466, 14.16], [13.92, 6.611, 3.129], [11.47, 4.418, 14.685], [3.937, 2.702, 12.726], [12.971, 1.272, 14.439], [14.183, 9.097, 1.655], [4.911, 6.322, 9.665], [1.62, 6.696, 6.197], [1.363, 3.231, 3.661], [5.105, 10.502, 14.499], [9.545, 0.226, 9.428], [14.535, 2.455, 1.91], [2.499, 8.075, 15.19], [11.719, 0.775, 11.981], [13.443, 13.574, 9.98], [14.443, 5.0, 15.221], [11.816, 8.794, 0.317], [11.185, 10.966, 3.971], [9.619, 3.969, 7.628], [9.644, 12.126, 11.185], [5.789, 9.506, 7.041], [1.754, 8.48, 12.562], [4.292, 2.865, 5.556], [14.679, 8.772, 8.808], [3.614, 15.277, 5.008], [3.799, 2.502, 8.323], [12.956, 7.451, 13.455], [4.841, 6.24, 3.243], [1.943, 1.922, 14.682], [4.171, 10.9, 10.515], [7.926, 11.935, 1.711], [7.589, 4.584, 14.687], [5.252, 14.483, 13.792], [10.798, 14.925, 2.114], [1.348, 0.958, 10.853], [11.96, 0.549, 5.866], [7.777, 10.917, 5.516], [6.126, 13.408, 11.303], [9.308, 7.707, 8.293], [9.211, 12.103, 7.577], [13.171, 2.63, 9.199], [4.777, 2.905, 2.164], [14.558, 9.645, 12.687], [7.032, 9.458, 11.47], [7.808, 6.852, 5.885], [14.083, 14.884, 3.033], [4.38, 5.872, 6.008], [8.967, 3.303, 4.906], [13.402, 4.241, 5.285], [1.243, 4.598, 9.4], [2.178, 11.81, 7.29], [0.445, 13.76, 1.082], [10.304, 7.094, 4.737], [10.996, 7.969, 10.746], [6.035, 13.93, 8.139], [0.495, 12.307, 10.67], [7.532, 3.394, 1.935], [8.89, 8.726, 13.45], [2.04, 9.683, 3.21], [3.614, 0.541, 1.138], [5.503, 6.429, 14.766], [4.896, 9.097, 3.003], [5.832, 13.324, 5.134], [8.616, 0.063, 14.037], [2.811, 12.997, 13.837], [14.057, 8.145, 6.12], [10.699, 5.223, 1.934], [3.391, 8.589, 8.915], [2.046, 12.09, 4.537], [6.473, 3.459, 10.438]]}}, "run_times": ["melt and quench on a learned NEP in LAMMPS, and an anneal on PET-MAD-S 1.6, 6 runs (100 atoms): 1,245 to 1,275 s each on 4 vCPUs (AMD EPYC).", "r²SCAN+rVV10 relaxation in VASP, 6 runs (100 atoms): 1,326 to 2,856 s each on 16 vCPUs (AMD EPYC, Intel Xeon).", "r²SCAN response to a field in VASP, with no result, 2 runs: 110 to 136 s each on 16 vCPUs (AMD EPYC).", "r²SCAN+rVV10 elastic constants in VASP, 6 runs (100 atoms): 870 to 1,764 s each on 16 vCPUs (AMD EPYC, Intel Xeon).", "HSE06 levels in VASP, 4 runs (100 atoms): 185 to 264 s each on 16 vCPUs (AMD EPYC, Intel Xeon).", "r²SCAN optical spectrum in VASP, 4 runs (100 atoms): 463 to 821 s each on 16 vCPUs (AMD EPYC, Intel Xeon).", "r²SCAN response to a field in VASP, 2 runs (100 atoms): 4,736 to 5,676 s each on 16 vCPUs (AMD EPYC, Intel Xeon).", "r²SCAN+rVV10 force constants in VASP (100 atoms): 657 s on 16 vCPUs (AMD EPYC)."]}